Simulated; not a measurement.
{"formula": "Cs2VOF4·H2O", "space_group": "C2/c", "property": "electric field gradients and quadrupole couplings", "method": {"name": "r²SCAN+U (U = 1 eV on V)", "program": "dft", "known_error": "In our tests on 74 crystals, none a known magnet or with a U, 83 quadrupole couplings lay typically 10% from the measured ones, but small ones can be far off, and in four salts with nearly degenerate d orbitals Fe's Mössbauer splittings were mostly 1.6 to 3 times too large."}, "notes": ["The gradients are for atoms at rest. Vzz is the tensor's principal value of largest size. A coupling is the size of eQVzz/h, for the isotope's tabulated quadrupole moment Q (Stone, IAEA, INDC(NDS)-0833, 2021). A site's number counts its element's sites in the structure's order.", "The gradients are those of the magnetic state, whose order, uneven filling of the orbitals or slight distortion can give a site a gradient or an asymmetry that the structure's symmetry forbids. Where it makes a site's atoms differ, the largest is given. An NQR line leaves out the hyperfine field of that order, which would split it.", "Our tests had no ²H. Where water or a CH₃, NH₃ or NH₄ group turns, a measured coupling is an average, and can be far smaller.", "The remaining notes are on the crystal's structure and ground state.", "In our tests on five chlorides and bromides, the gap in r²SCAN with a U was up to 1.5 eV too narrow. We have tested no fluoride, whose gap may be several eV too narrow.", "r²SCAN+U can choose the wrong magnetic order, or give one to a crystal that really has none.", "A U can give moments to a compound with one d electron that really has none, as it does the metal SrVO₃, and VO₂, whose ions really pair."], "caution": "The crystal's structure or ground state is in some doubt; see the notes after the results.", "structure": {"cell": {"a": 6.448, "b": 15.465, "c": 6.972, "beta": 92.77}, "sites": [["Cs", "4e", 0, 0.0499, 0.25], ["Cs", "4e", 0, 0.7527, 0.25], ["V", "4e", 0, 0.3695, 0.25], ["O", "4e", 0, 0.2646, 0.25], ["O", "4e", 0, 0.5157, 0.25], ["H", "8f", 0.0448, 0.4483, 0.8595], ["F", "8f", 0.1733, 0.3881, 0.0325], ["F", "8f", 0.2621, 0.1087, 0.5817]], "relaxed_in": "r²SCAN+U (U = 1 eV on V)", "starting_structure": "a calculated one from the Materials Project"}, "values": {"sites": {"Cs1": {"Vzz_1e21_V_per_m2": -6.8, "asymmetry": 0.03, "isotope": "133Cs", "quadrupole_coupling_size_MHz": 0.564, "highest_NQR_line_MHz": 0.121}, "Cs2": {"Vzz_1e21_V_per_m2": -2.28, "asymmetry": 0.52, "isotope": "133Cs", "quadrupole_coupling_size_MHz": 0.189, "highest_NQR_line_MHz": 0.039}, "V": {"Vzz_1e21_V_per_m2": 5.32, "asymmetry": 0.5, "Vzz_axis": "along b (towards a neighbouring O)", "isotope": "51V", "quadrupole_coupling_size_MHz": 6.69, "highest_NQR_line_MHz": 1.39}, "O1": {"Vzz_1e21_V_per_m2": -1.83, "asymmetry": 0.34, "isotope": "17O", "quadrupole_coupling_size_MHz": 1.13, "highest_NQR_line_MHz": 0.333}, "O2": {"Vzz_1e21_V_per_m2": -14.6, "asymmetry": 0.73, "isotope": "17O", "quadrupole_coupling_size_MHz": 9.02, "highest_NQR_line_MHz": 2.5}, "H": {"Vzz_1e21_V_per_m2": 3.45, "asymmetry": 0.14, "isotope": "2H", "quadrupole_coupling_size_MHz": 0.238, "highest_NQR_line_MHz": 0.187}, "F1": {"Vzz_1e21_V_per_m2": 6.46, "asymmetry": 0.34}, "F2": {"Vzz_1e21_V_per_m2": 7.13, "asymmetry": 0.19}}}, "ground_state": {"method": "r²SCAN+U", "program": "dft", "energy_above_hull_meV_per_atom": 1, "magnetic_order": "ferromagnetic", "kind_of_order_is_decided_in_this_method": false}, "notes_on_the_results": {"notes": ["By Löwdin's projections, V's d orbitals hold 3.13 electrons, and dxy + dx²−y² − (dxz + dyz)/2 − dz² is +0.33, with z along the axis of Vzz. These counts move charge from anions to cations, so they compare only between sites with like neighbours, and to about 0.03 electron. A positive imbalance makes Vzz more positive, but uneven p orbitals, which aren't counted, often outweigh it.", "The remaining notes are on the crystal's structure and ground state.", "The magnetic order is undecided, since the lowest states are too close to rank with confidence.", "The gap depends on the order: in r²SCAN+U and on the same k-points, another state, with opposed spins and no net moment, has a gap that is 0.07 eV wider.", "The electrons with a U may settle in several states, and this is the lowest that a search found in this cell."]}, "run_times": {"this_property": ["r²SCAN+U single point with electric field gradients (22 atoms, 108 k-points, spin-polarised): 20 s on 16 vCPUs (AMD EPYC).", "r²SCAN+U single point (22 atoms, 108 k-points, spin-polarised): 40 s on 16 vCPUs (AMD EPYC).", "Together these used 16 vCPU-minutes."]}}